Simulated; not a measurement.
{"formula": "MgAm2(BO3)2", "space_group": "C2/m", "property": "effective masses", "method": {"name": "r²SCAN without spin–orbit coupling or phonons, as the bare bands' conductivity masses, averaged over each edge's carriers at 300 K", "program": "The DFT code and BoltzTraP2 26.3.1"}, "notes": ["A carrier's mass is the harmonic mean over directions.", "The distance to the next band is the least at one k-point, among the states within 0.1 eV of the edge.", "A density-of-states mass is that of one band with both spins which would hold as many carriers.", "The moments are held in their order, which a real crystal may have lost at 300 K. Another order, even of nearly the same energy, can halve or double a heavy mass.", "Values are capped at 50 mₑ. A heavier mass is only rough, and the interpolation's noise can make it far too light.", "In reality an actinide's 5f bands are much changed by spin–orbit coupling and by correlation, which are left out, so the figures for any edge that is made of them are only a rough guide.", "The remaining notes are on the crystal's structure and ground state.", "Nearly all the compounds of Am from which the hull is built are copies of like elements' compounds, so a missing competing phase is likelier than usual.", "A partly filled 5f shell has several states in r²SCAN, and a calculation can end in one that is up to 0.1 eV per atom above the lowest, with another gap and another ranking of the magnetic orders. In our tests against measurement, r²SCAN bound trivalent americium too weakly, by about 0.8 eV for each Am atom, and tetravalent by 0.4. So it can make americium divalent where it really isn't.", "The ground state's moments on americium are the spins alone, without the orbital moments that spin–orbit coupling brings. In trivalent americium, the usual kind, the orbital moment cancels the spin, so americium may really have no moment.", "r²SCAN puts the filled 5f levels of americium too high and the empty ones too low, so the real gap may be much wider than r²SCAN's, as it was by 1.5 to 2 eV in our tests of three dioxides.", "The ground state's two gaps alone don't show whether spin–orbit coupling has inverted the bands.", "With spin–orbit coupling a gap in r²SCAN is usually too narrow, unless the bands are inverted, so it needn't be nearer the real one than the gap without.", "r²SCAN can choose the wrong magnetic order, or give one to a crystal that really has none."], "caution": "Some of these results are doubtful; see the notes after them.", "structure": {"cell": {"a": 9.114, "b": 5.153, "c": 6.125, "beta": 118.88}, "sites": [["Mg", "2a", 0, 0, 0], ["Am", "4i", 0.208, 0, 0.6738], ["B", "4i", 0.4342, 0, 0.2287], ["O", "4i", 0.267, 0, 0.1612], ["O", "8j", 0.0214, 0.269, 0.2642]], "relaxed_in": "r²SCAN", "starting_structure": "a guess, made by putting other elements into another crystal's structure, with its cell estimated from like compounds, by learned potentials and a fit to DFT's volumes"}, "values": {"electron_mass_mₑ": 1.0, "electron_masses_by_direction_mₑ": {"at 17° from a": 1.7, "across that direction": 0.84}, "electron_density_of_states_mass_mₑ": 0.64, "effective_density_of_conduction_states_at_300_K_per_cm3": 1.3e+19, "conduction_bottom_at": "Γ", "distance_to_the_next_conduction_band_of_its_spin_eV": 0.26, "distance_to_the_conduction_bottom_of_the_other_spin_eV": 0.43, "hole_mass_mₑ": 3.5, "hole_masses_by_direction_mₑ": {"along a": 1.8, "along b": 3.3, "normal to the ab plane": "over 50"}, "hole_density_of_states_mass_mₑ": 4.3, "effective_density_of_valence_states_at_300_K_per_cm3": 2.3e+20, "valence_top_at": "Γ", "distance_to_the_next_valence_band_of_its_spin_eV": 0.01, "distance_to_the_valence_top_of_the_other_spin_eV": "over 3"}, "ground_state": {"method": "r²SCAN", "program": "dft", "energy_above_hull_meV_per_atom": 31, "magnetic_order": "ferromagnetic"}, "notes_on_the_results": {"notes": ["Spin–orbit coupling, which is left out, takes much of r²SCAN's gap, so the real masses may be far from these, and even several times lighter.", "Holes, whose edge lies at Γ: 1.78 mₑ along a, 3.32 along b and 330 normal to the ab plane, with a harmonic mean of 3.47. Their density-of-states mass, that of one band with both spins which would hold as many carriers as all their valleys do, is 4.33 mₑ. At the edge's own wavevector, the next band of its spin lies 0.04 eV lower. Among the states within 0.1 eV of the edge, that vertical distance falls to about 0.01 eV. The other spin's edge lies about 4.56 eV lower.", "The gap of these bands, 0.49 eV, is well under HSE06's, 1.65, so their edges may be other states than the real ones, or have other shapes."], "on_the_method": {"known_error": "We have no test on magnets or on bands as narrow as its holes', whose masses depend strongly on the functional, and whose real carriers often hop as small polarons."}}, "run_times": {"this_property": ["r²SCAN single point with band energies, 5 runs (11 atoms, 294 k-points, spin-polarised): from 19 s to 56 s (both of those: bands at 320 k-points) on 16 vCPUs, summing to 3.2 min.", "BoltzTraP2, band interpolation and Boltzmann transport (11 atoms, 10 bands, 617 irreducible k-points): 12 s on 4 vCPUs (AMD EPYC).", "Together these used 52 vCPU-minutes."]}}